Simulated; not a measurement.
{"formula": "La4Mn3TiO12", "space_group": "P-1", "property": "magnetic ground state among collinear orders", "method": {"name": "r²SCAN+U (U = 1.7 eV on Mn and 1.4 eV on Ti)", "program": "dft", "known_error": "On oxides and halides with a U in our tests, it told rightly whether a magnet has a net moment or is an antiferromagnet in 158 of 184, missed measured ordered moments by 0.3 μB on average, and gave an order to 10 of 11 that really have none. Its competing phases and elements may have used one too. Put on one zero, their energies agreed within 0.13 meV per atom in nine of ten, but about one magnetic run in fifty ended in another state."}, "notes": ["The moments are spins alone, and a site's is that within a sphere whose radius is about 0.4 of its atom's shortest bond.", "A label such as Mn1 counts that element's sites, in the structure's order.", "In our tests on oxides, the gap in r²SCAN with a U missed measured ones by 0.5 eV on average, and was about as often too wide as too narrow."], "caution": "Some of these results are doubtful; see the notes after them.", "values": {"magnetic_order": "ferromagnetic", "kind_of_order_is_decided_in_this_method": true, "net_moment_μB_per_formula_unit": 13.0, "magnetisation_T": 0.6, "site_moments_μB": {"Mn1": 3.44, "Mn2": 4.07, "Mn3": 3.41, "Ti": 0.07}, "list_of_orders": [{"order": "parallel spins", "energy_meV_per_magnetic_atom": 0}, {"order": "spins opposed in none of the Mn1–Mn2 pairs at 3.93 Å, half of the Mn1–Mn3 pairs at 3.98 Å, none at 4.00 Å and half of the Mn1–Mn1 pairs at 5.57 Å", "energy_meV_per_magnetic_atom": 9.2}, {"order": "spins opposed in half of the Mn1–Mn2 pairs at 3.93 Å, none of the Mn1–Mn3 pairs at 3.98 Å, none at 4.00 Å and none of the Mn1–Mn1 pairs at 5.57 Å", "energy_meV_per_magnetic_atom": 14.8}, {"order": "spins opposed in all of the Mn1–Mn2 pairs at 3.93 Å, all of the Mn1–Mn3 pairs at 3.98 Å, all at 4.00 Å and none of the Mn1–Mn1 pairs at 5.57 Å", "energy_meV_per_magnetic_atom": 101}]}, "structure": {"cell": {"a": 5.575, "b": 5.716, "c": 7.865, "alpha": 90.49, "beta": 90.17, "gamma": 89.68}, "sites": [["La", "2i", 0.0112, 0.5487, 0.7527], ["La", "2i", 0.4938, 0.0428, 0.7544], ["Mn", "1a", 0, 0, 0], ["Mn", "1b", 0, 0, 0.5], ["Mn", "1e", 0.5, 0.5, 0], ["Ti", "1h", 0.5, 0.5, 0.5], ["O", "2i", 0.0794, 0.0195, 0.2402], ["O", "2i", 0.2182, 0.3068, 0.5425], ["O", "2i", 0.2275, 0.3059, 0.9574], ["O", "2i", 0.282, 0.7997, 0.9577], ["O", "2i", 0.3074, 0.7824, 0.546], ["O", "2i", 0.4154, 0.5214, 0.2555]], "relaxed_in": "r²SCAN+U (U = 1.7 eV on Mn and 1.4 eV on Ti)", "starting_structure": "a guess, made by putting other elements into another crystal's structure, and relaxing or resizing it with learned potentials"}, "ground_state": {"method": "r²SCAN+U", "program": "dft", "energy_above_hull_meV_per_atom": 0}, "notes_on_the_results": {"notes": ["By their coarse meshes of k-points, the list's energies can be several meV off.", "The pairs that O bridges at over 140° are Mn–O–Mn at 3.93 to 4.00 Å (153 to 154°).", "This is the lowest state found from 21 collinear starts. The list's distances and energies, per Mn, are from rougher runs with fewer k-points, on the structure relaxed from parallel spins. With the two compared states relaxed and with the full k-points, the best other state of short period lies 12.5 meV per Mn higher. An order that turns over less often, as with two layers up and two down, lies closer to parallel spins, at +8.5 meV per Mn with the full k-points, but isn't counted as the best other state. The list leaves out further states, from +20 up.", "The electrons with a U may settle in several states, and this is the lowest that a search found in this cell."]}}